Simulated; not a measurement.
{"formula": "Ca4Ru2O9", "space_group": "P2_1/c", "property": "surface energy and band edges", "of": {"face": "(1 0 -1)", "terminations": ["CaO0.5 (out of Ca3O), with half a plane of O at 0.19 Å, 3 O at 1.57 Å, CaRu2 at 2.00 Å, 3 O at 2.44 Å, O at 3.77 Å and Ca3O at 3.97 Å beneath it as cut", "half a plane of O, with Ca2O0.5 (out of Ca3O) at 0.20 Å, O at 0.42 Å, 3 O at 1.76 Å, CaRu2 at 2.19 Å, 3 O at 2.63 Å and O at 3.96 Å beneath it as cut"]}, "method": {"name": "r²SCAN on a slab, with HSE06 for the band edges that are marked so", "program": "dft", "known_error": "Magnets with a gap are untested, and on ten faces of other crystals ionisation energies were on average 0.8 eV too low in r²SCAN and 0.4 eV off in HSE06, and up to 1.7 and 1.1 too low."}, "notes": ["The slab was started in the crystal's magnetic order, and no other was tried at the face.", "The band edges are the crystal's own, and leave out the face's states in the gap, which either side may hold.", "The moments are sizes, for each element's outermost atoms, however deep those lie. Each is within a sphere whose radius is about 0.4 of its atom's shortest bond, so a change in that bond at the face changes the value by that alone.", "The cut isn't flat, but goes round some atoms.", "The cut breaks 22.5 Ca–O (2.23 to 2.91 Å) and 3.2 Ru–O (1.91 to 2.05 Å) bonds per nm², for the two new faces together.", "The slab's two sides differ, so its energy and stress are their means, and any pair of numbers is in the order of the terminations.", "The slab's atoms weren't shaken in DFT, so any distortion that orders the orbitals at the face may have been missed. In our tests with a U on six faces whose ions have a choice of orbitals, shaking lowered two surface energies, by 12 and 23%.", "The slab is bare and stoichiometric. A learned potential (PET-OMat) chose its cut and starting positions, from which r²SCAN relaxed it, with its middle held. A reconstruction may have been missed.", "The remaining notes are on the crystal's structure and ground state.", "r²SCAN can choose the wrong magnetic order, or give one to a crystal that really has none."], "caution": "The crystal's structure or ground state is in some doubt; see the notes after the results.", "structure": {"cell": {"a": 13.525, "b": 5.683, "c": 9.541, "beta": 90.92}, "sites": [["Ca", "2a", 0, 0, 0], ["Ca", "2b", 0.5, 0, 0], ["Ca", "4e", 0.0799, 0.0596, 0.332], ["Ca", "4e", 0.2553, 0.5631, 0.512], ["Ca", "4e", 0.4085, 0.059, 0.6641], ["Ru", "4e", 0.1689, 0.5033, 0.1734], ["Ru", "4e", 0.3299, 0.0064, 0.3395], ["O", "4e", 0.0588, 0.1767, 0.6091], ["O", "4e", 0.0938, 0.717, 0.6499], ["O", "4e", 0.1291, 0.0395, 0.8594], ["O", "4e", 0.2151, 0.535, 0.9709], ["O", "4e", 0.2503, 0.2043, 0.2009], ["O", "4e", 0.2847, 0.7062, 0.2363], ["O", "4e", 0.3679, 0.2175, 0.9349], ["O", "4e", 0.4049, 0.6815, 0.966], ["O", "4e", 0.4403, 0.0367, 0.2191]], "relaxed_in": "r²SCAN", "starting_structure": "a guess, made by putting other elements into another crystal's structure, and relaxing or resizing it with learned potentials", "slab": {"atoms": 180, "thickness_A": 23.6, "surface_cell": {"a": 5.68, "b": 16.43, "gamma": 90.0}}}, "values": {"mean_surface_energy_J_per_m2": 1.12, "ionisation_energy_eV": [4.35, 4.17], "electron_affinity_eV": [3.06, 2.88], "ionisation_energy_hse06_eV": [5.29, 5.13], "electron_affinity_hse06_eV": [2.73, 2.57], "filled_surface_states_above_valence_top_eV": 0.19, "empty_surface_states_below_conduction_bottom_eV": 0.21, "mean_tensile_surface_stress_averaged_over_directions_N_per_m": 0.1, "outer_atoms_move_out_from_slab_middle_A": [{"Ca": -0.36, "O": -0.07}, {"O": -0.03}], "moment_within_spheres_of_topmost_atoms_μB": [{"Ru": 1.44}, {"Ru": 1.45}], "their_moment_within_spheres_in_the_crystal_μB": [{"Ru": 1.45}, {"Ru": 1.45}]}, "ground_state": {"method": "r²SCAN", "program": "dft", "energy_above_hull_meV_per_atom": 0, "magnetic_order": "antiferromagnetic"}, "notes_on_the_results": {"notes": ["Another cut of this face gives 1.22 J/m², as the mean of its two sides.", "The remaining notes are on the crystal's structure and ground state.", "Without a U, the gap in r²SCAN of a compound with moments on an open d shell can be several times too narrow.", "The ground state leaves out spin–orbit coupling, which is strong on Ru, and can change or remove the moments, and with them the order and any gap."]}, "run_times": {"this_property": ["The learned potential PET-OMat, first guess at the structure, which DFT may not use (60 atoms): 15 s on 4 vCPUs (AMD EPYC).", "The learned potential PET-OMat, screening and relaxations of candidate slabs, 7 runs: from 10 s (at most 96 atoms) to 32 min (at most 200 atoms, 12 faces) on 16 vCPUs (AMD EPYC), summing to 47 min.", "r²SCAN single point, 25 runs (spin-polarised): from 36 s (60 atoms, 6 k-points, cell with vacuum) to 18 min (180 atoms, 15 k-points, cell with vacuum) on 16 vCPUs (AMD EPYC), summing to 2.0 h.", "r²SCAN single point, 2 runs (180 atoms, 40 k-points, spin-polarised, cell with vacuum): 12 to 30 min each on 32 vCPUs.", "r²SCAN relaxation in a fixed cell, 10 runs (spin-polarised, cell with vacuum): from 47 s (60 atoms, 6 k-points, 5 steps) to 14 min (180 atoms, 8 k-points, 6 steps) on 16 vCPUs, summing to 64 min.", "r²SCAN single point with band energies, 6 runs (spin-polarised): from 32 s (60 atoms, 12 k-points, bands at 1 k-point) to 31 min (180 atoms, 15 k-points, bands at 22 k-points, cell with vacuum) on 16 vCPUs (AMD EPYC), summing to 1.7 h.", "HSE06 single point with band energies (60 atoms, 8 k-points, bands at 2 k-points, spin-polarised): 1.8 min on 32 vCPUs (AMD EPYC).", "HSE06 single point, 5 runs (spin-polarised, cell with vacuum): from 3.9 min (60 atoms, 6 k-points) to 17 min (120 atoms, 6 k-points) on 16 vCPUs (AMD EPYC), summing to 42 min.", "Together these used 123 vCPU-hours.", "These runs were for 6 cuts of its faces together."]}}